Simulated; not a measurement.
{"material": "amorphous ScYO₃ on 4H-SiC", "family": "amorphous insulators on GaN and silicon carbide", "design": {"channel": "4H-SiC", "host": "Y", "guest": "Sc", "share": 0.5, "nitrogen": 0}, "what": "one periodic stack of partly crystallised ScYO₃ and 4H-SiC(0001), with two interfaces", "formula": "Sc19Y19C120H24O69Si120", "method": "Quenched from the melt with the learned potential PET-MAD, and partly relaxed in r²SCAN with the channel's inner planes held. The barriers use this stack's line-up, HSE06 edges for the channel, and dielectric-dependent PBE0 edges for the vibrating glass. The channel is two mirrored halves, whose backs are capped with hydrogen and face each other across a gap.", "check_against_measurements": {"summary": "Barriers for holes were compared with 18 photoemission values from three groups, mostly of simple oxides on GaN. A change of insulator within one group's values was 0.63 eV off, against 1.03 eV for predicting no change, but among the metal oxides alone it was hardly better than predicting no change. Barriers for electrons failed the same check (1.6 eV off, no better than no change), and oxynitrides, the interface's own dipole and the other properties are unchecked.", "properties": {"barrier for holes": {"bar": "missed, with an error in a change of 0.63 eV, where 0.5 was allowed and predicting no change gives 1.03", "least_change_taken_as_resolved": "0.65 eV"}}, "failed": {"barrier for electrons": "an error in a change of 1.63 eV, against a bar of 0.50 and 1.60 for predicting no change"}}, "known_limit": "Against 12 measured cases on GaN and SiC, ten of this method's conduction edges were within about 0.8 eV, as often high as low. MgO's was about 3 eV too low, and that of an oxide of Al and Ti 1.5 eV too high. So a change in the barrier for electrons between insulators was no better than predicting none.", "caveats": ["By our own rule, a cell is partly crystallised if its cations' strongest Bragg peak is over half a perfect crystal's. Glassy ones have 0.15 to 0.4 of it, and some lie between.", "The hybrid's gaps of these glasses can miss those of real films by about 2 eV either way. Silica's is 9.9 eV against a measured 8.9 (Afanas'ev and Stesmans, 2000), and MgO's barriers on GaN are 2.3 eV for holes and 0.1 for electrons, against a measured 1.2 and 2.8 (Supardan and colleagues, 2019)."], "quench_ps": 14.1, "partly_crystallised": true, "strongest_bragg_peak_of_the_cations": 0.7, "barriers_ev": {"electrons": 0.342, "holes": 2.402}, "r2scan_gap_at_one_k_point_ev": 2.376, "largest_force_left_ev_angstrom": 0.09, "structure_from_learned_potential": {"lattice_angstrom": [[9.228, 5.328, 0.0], [-9.228, 5.328, 0.0], [0.0, 0.0, 44.32]], "sites_fractional": [["Si", 0.0006, 0.4983, 0.6181], ["Si", 0.1694, 0.8429, 0.6184], ["Si", 0.9951, 0.996, 0.6178], ["Si", 0.1695, 0.3312, 0.62], ["Si", 0.33, 0.6658, 0.6194], ["Si", 0.3405, 0.1715, 0.6202], ["Si", 0.5099, 0.5053, 0.6183], ["Si", 0.6625, 0.8298, 0.6185], ["Si", 0.4996, 0.9971, 0.6203], ["Si", 0.6735, 0.3404, 0.6181], ["Si", 0.8426, 0.6703, 0.6173], ["Si", 0.8278, 0.1572, 0.6185], ["C", 0.166, 0.6696, 0.605], ["C", 0.3385, 0.0048, 0.605], ["C", 0.1686, 0.165, 0.6057], ["C", 0.3357, 0.5002, 0.6057], ["C", 0.4975, 0.8316, 0.6046], ["C", 0.5036, 0.3359, 0.6044], ["C", 0.6727, 0.6698, 0.6039], ["C", 0.8297, 0.9953, 0.6035], ["C", 0.6656, 0.1664, 0.6053], ["C", 0.8379, 0.5017, 0.6031], ["C", 0.0036, 0.8369, 0.6029], ["C", 0.0001, 0.3289, 0.6055], ["Si", 0.1665, 0.6675, 0.562], ["Si", 0.3345, 0.0012, 0.562], ["Si", 0.1672, 0.1665, 0.5622], ["Si", 0.3336, 0.5, 0.5623], ["Si", 0.4993, 0.8331, 0.5619], ["Si", 0.5002, 0.3334, 0.5618], ["Si", 0.6677, 0.6674, 0.5615], ["Si", 0.8324, 0.9989, 0.5613], ["Si", 0.666, 0.1663, 0.5621], ["Si", 0.8341, 0.5002, 0.5611], ["Si", 0.0006, 0.8339, 0.5611], ["Si", 1.0, 0.3323, 0.5621], ["C", 0.1667, 0.5, 0.5474], ["C", 0.3333, 0.8333, 0.5474], ["C", 0.1667, 1.0, 0.5474], ["C", 0.3333, 0.3333, 0.5474], ["C", 0.5, 0.6667, 0.5474], ["C", 0.5, 0.1667, 0.5474], ["C", 0.6667, 0.5, 0.5474], ["C", 0.8333, 0.8333, 0.5474], ["C", 0.6667, 1.0, 0.5474], ["C", 0.8333, 0.3333, 0.5474], ["C", 0.0, 0.6667, 0.5474], ["C", 0.0, 0.1667, 0.5474], ["Si", 0.1667, 0.5, 0.5047], ["Si", 0.3333, 0.8333, 0.5047], ["Si", 0.1667, 1.0, 0.5047], ["Si", 0.3333, 0.3333, 0.5047], ["Si", 0.5, 0.6667, 0.5047], ["Si", 0.5, 0.1667, 0.5047], ["Si", 0.6667, 0.5, 0.5047], ["Si", 0.8333, 0.8333, 0.5047], ["Si", 0.6667, 1.0, 0.5047], ["Si", 0.8333, 0.3333, 0.5047], ["Si", 0.0, 0.6667, 0.5047], ["Si", 0.0, 0.1667, 0.5047], ["C", 0.1667, 0.6667, 0.4905], ["C", 0.3333, 0.0, 0.4905], ["C", 0.1667, 0.1667, 0.4905], ["C", 0.3333, 0.5, 0.4905], ["C", 0.5, 0.8333, 0.4905], ["C", 0.5, 0.3333, 0.4905], ["C", 0.6667, 0.6667, 0.4905], ["C", 0.8333, 0.0, 0.4905], ["C", 0.6667, 0.1667, 0.4905], ["C", 0.8333, 0.5, 0.4905], ["C", 0.0, 0.8333, 0.4905], ["C", 0.0, 0.3333, 0.4905], ["Si", 0.1667, 0.6667, 0.4479], ["Si", 0.3333, 0.0, 0.4479], ["Si", 0.1667, 0.1667, 0.4479], ["Si", 0.3333, 0.5, 0.4479], ["Si", 0.5, 0.8333, 0.4479], ["Si", 0.5, 0.3333, 0.4479], ["Si", 0.6667, 0.6667, 0.4479], ["Si", 0.8333, 0.0, 0.4479], ["Si", 0.6667, 0.1667, 0.4479], ["Si", 0.8333, 0.5, 0.4479], ["Si", 0.0, 0.8333, 0.4479], ["Si", 0.0, 0.3333, 0.4479], ["C", 1.0, 0.5, 0.4338], ["C", 0.1667, 0.8333, 0.4338], ["C", 0.0, 0.0, 0.4338], ["C", 0.1667, 0.3333, 0.4338], ["C", 0.3333, 0.6667, 0.4338], ["C", 0.3333, 0.1667, 0.4338], ["C", 0.5, 0.5, 0.4338], ["C", 0.6667, 0.8333, 0.4338], ["C", 0.5, 1.0, 0.4338], ["C", 0.6667, 0.3333, 0.4338], ["C", 0.8333, 0.6667, 0.4338], ["C", 0.8333, 0.1667, 0.4338], ["Si", 1.0, 0.5, 0.3911], ["Si", 0.1667, 0.8333, 0.3911], ["Si", 0.0, 0.0, 0.3911], ["Si", 0.1667, 0.3333, 0.3911], ["Si", 0.3333, 0.6667, 0.3911], ["Si", 0.3333, 0.1667, 0.3911], ["Si", 0.5, 0.5, 0.3911], ["Si", 0.6667, 0.8333, 0.3911], ["Si", 0.5, 1.0, 0.3911], ["Si", 0.6667, 0.3333, 0.3911], ["Si", 0.8333, 0.6667, 0.3911], ["Si", 0.8333, 0.1667, 0.3911], ["C", 0.1667, 0.6667, 0.3769], ["C", 0.3333, 0.0, 0.3769], ["C", 0.1667, 0.1667, 0.3769], ["C", 0.3333, 0.5, 0.3769], ["C", 0.5, 0.8333, 0.3769], ["C", 0.5, 0.3333, 0.3769], ["C", 0.6667, 0.6667, 0.3769], ["C", 0.8333, 0.0, 0.3769], ["C", 0.6667, 0.1667, 0.3769], ["C", 0.8333, 0.5, 0.3769], ["C", 0.0, 0.8333, 0.3769], ["C", 0.0, 0.3333, 0.3769], ["H", 0.1667, 0.6667, 0.3527], ["H", 0.3333, 0.0, 0.3527], ["H", 0.1667, 0.1667, 0.3527], ["H", 0.3333, 0.5, 0.3527], ["H", 0.5, 0.8333, 0.3527], ["H", 0.5, 0.3333, 0.3527], ["H", 0.6667, 0.6667, 0.3527], ["H", 0.8333, 0.0, 0.3527], ["H", 0.6667, 0.1667, 0.3527], ["H", 0.8333, 0.5, 0.3527], ["H", 0.0, 0.8333, 0.3527], ["H", 0.0, 0.3333, 0.3527], ["Si", 0.9971, 0.5046, 0.9994], ["Si", 0.1637, 0.8364, 0.9984], ["Si", 0.0001, 0.0039, 0.0009], ["Si", 0.1604, 0.3333, 0.9996], ["Si", 0.33, 0.6664, 0.9984], ["Si", 0.3343, 0.1722, 0.0009], ["Si", 0.5007, 0.5024, 0.9998], ["Si", 0.6614, 0.8351, 0.9991], ["Si", 0.493, 0.9968, 0.0001], ["Si", 0.6626, 0.3385, 0.0016], ["Si", 0.8315, 0.6716, 0.9999], ["Si", 0.8225, 0.166, 0.9996], ["C", 0.1656, 0.6698, 0.0131], ["C", 0.3293, 0.0008, 0.0139], ["C", 0.1652, 0.17, 0.0144], ["C", 0.3306, 0.5005, 0.013], ["C", 0.4957, 0.8319, 0.0139], ["C", 0.4979, 0.3376, 0.0156], ["C", 0.6648, 0.6704, 0.014], ["C", 0.8297, 0.0015, 0.0134], ["C", 0.659, 0.167, 0.0143], ["C", 0.8322, 0.5047, 0.0142], ["C", 0.9988, 0.8358, 0.0141], ["C", 0.9936, 0.3341, 0.0134], ["Si", 0.1668, 0.6675, 0.0562], ["Si", 0.3325, 0.9998, 0.0566], ["Si", 0.1665, 0.1675, 0.0569], ["Si", 0.3329, 0.5001, 0.0562], ["Si", 0.4991, 0.8327, 0.0566], ["Si", 0.4996, 0.3342, 0.0574], ["Si", 0.6664, 0.6674, 0.0567], ["Si", 0.8325, 0.0001, 0.0565], ["Si", 0.6652, 0.1665, 0.0568], ["Si", 0.8335, 0.5011, 0.0568], ["Si", 0.0001, 0.8335, 0.0567], ["Si", 0.9988, 0.3334, 0.0564], ["C", 0.1667, 0.5, 0.0709], ["C", 0.3333, 0.8333, 0.0709], ["C", 0.1667, 1.0, 0.0709], ["C", 0.3333, 0.3333, 0.0709], ["C", 0.5, 0.6667, 0.0709], ["C", 0.5, 0.1667, 0.0709], ["C", 0.6667, 0.5, 0.0709], ["C", 0.8333, 0.8333, 0.0709], ["C", 0.6667, 1.0, 0.0709], ["C", 0.8333, 0.3333, 0.0709], ["C", 0.0, 0.6667, 0.0709], ["C", 0.0, 0.1667, 0.0709], ["Si", 0.1667, 0.5, 0.1136], ["Si", 0.3333, 0.8333, 0.1136], ["Si", 0.1667, 1.0, 0.1136], ["Si", 0.3333, 0.3333, 0.1136], ["Si", 0.5, 0.6667, 0.1136], ["Si", 0.5, 0.1667, 0.1136], ["Si", 0.6667, 0.5, 0.1136], ["Si", 0.8333, 0.8333, 0.1136], ["Si", 0.6667, 1.0, 0.1136], ["Si", 0.8333, 0.3333, 0.1136], ["Si", 0.0, 0.6667, 0.1136], ["Si", 0.0, 0.1667, 0.1136], ["C", 0.1667, 0.6667, 0.1279], ["C", 0.3333, 0.0, 0.1279], ["C", 0.1667, 0.1667, 0.1279], ["C", 0.3333, 0.5, 0.1279], ["C", 0.5, 0.8333, 0.1279], ["C", 0.5, 0.3333, 0.1279], ["C", 0.6667, 0.6667, 0.1279], ["C", 0.8333, 0.0, 0.1279], ["C", 0.6667, 0.1667, 0.1279], ["C", 0.8333, 0.5, 0.1279], ["C", 0.0, 0.8333, 0.1279], ["C", 0.0, 0.3333, 0.1279], ["Si", 0.1667, 0.6667, 0.1704], ["Si", 0.3333, 0.0, 0.1704], ["Si", 0.1667, 0.1667, 0.1704], ["Si", 0.3333, 0.5, 0.1704], ["Si", 0.5, 0.8333, 0.1704], ["Si", 0.5, 0.3333, 0.1704], ["Si", 0.6667, 0.6667, 0.1704], ["Si", 0.8333, 0.0, 0.1704], ["Si", 0.6667, 0.1667, 0.1704], ["Si", 0.8333, 0.5, 0.1704], ["Si", 0.0, 0.8333, 0.1704], ["Si", 0.0, 0.3333, 0.1704], ["C", 1.0, 0.5, 0.1845], ["C", 0.1667, 0.8333, 0.1845], ["C", 0.0, 0.0, 0.1845], ["C", 0.1667, 0.3333, 0.1845], ["C", 0.3333, 0.6667, 0.1845], ["C", 0.3333, 0.1667, 0.1845], ["C", 0.5, 0.5, 0.1845], ["C", 0.6667, 0.8333, 0.1845], ["C", 0.5, 1.0, 0.1845], ["C", 0.6667, 0.3333, 0.1845], ["C", 0.8333, 0.6667, 0.1845], ["C", 0.8333, 0.1667, 0.1845], ["Si", 1.0, 0.5, 0.2272], ["Si", 0.1667, 0.8333, 0.2272], ["Si", 0.0, 0.0, 0.2272], ["Si", 0.1667, 0.3333, 0.2272], ["Si", 0.3333, 0.6667, 0.2272], ["Si", 0.3333, 0.1667, 0.2272], ["Si", 0.5, 0.5, 0.2272], ["Si", 0.6667, 0.8333, 0.2272], ["Si", 0.5, 1.0, 0.2272], ["Si", 0.6667, 0.3333, 0.2272], ["Si", 0.8333, 0.6667, 0.2272], ["Si", 0.8333, 0.1667, 0.2272], ["C", 0.1667, 0.6667, 0.2415], ["C", 0.3333, 0.0, 0.2415], ["C", 0.1667, 0.1667, 0.2415], ["C", 0.3333, 0.5, 0.2415], ["C", 0.5, 0.8333, 0.2415], ["C", 0.5, 0.3333, 0.2415], ["C", 0.6667, 0.6667, 0.2415], ["C", 0.8333, 0.0, 0.2415], ["C", 0.6667, 0.1667, 0.2415], ["C", 0.8333, 0.5, 0.2415], ["C", 0.0, 0.8333, 0.2415], ["C", 0.0, 0.3333, 0.2415], ["H", 0.1667, 0.6667, 0.2656], ["H", 0.3333, 0.0, 0.2656], ["H", 0.1667, 0.1667, 0.2656], ["H", 0.3333, 0.5, 0.2656], ["H", 0.5, 0.8333, 0.2656], ["H", 0.5, 0.3333, 0.2656], ["H", 0.6667, 0.6667, 0.2656], ["H", 0.8333, 0.0, 0.2656], ["H", 0.6667, 0.1667, 0.2656], ["H", 0.8333, 0.5, 0.2656], ["H", 0.0, 0.8333, 0.2656], ["H", 0.0, 0.3333, 0.2656], ["O", 0.1448, 0.5001, 0.9094], ["Sc", 0.8316, 0.8567, 0.9391], ["O", 0.2225, 0.2469, 0.9063], ["Sc", 0.5935, 0.6355, 0.8724], ["O", 0.9766, 0.1042, 0.7073], ["O", 0.5125, 0.506, 0.9627], ["O", 0.2702, 0.2362, 0.7229], ["Sc", 0.2904, 0.9026, 0.745], ["O", 0.6912, 0.3222, 0.7645], ["O", 0.9166, 0.102, 0.8395], ["Y", 0.0841, 0.2275, 0.7479], ["O", 0.2979, 0.78, 0.8389], ["O", 0.2254, 0.955, 0.7824], ["O", 0.6576, 0.8386, 0.9614], ["O", 0.4088, 0.1303, 0.9051], ["O", 0.8137, 0.1298, 0.6552], ["O", 0.8977, 0.2146, 0.8903], ["Sc", 0.0528, 0.18, 0.8765], ["O", 0.5364, 0.5175, 0.6549], ["Y", 0.5731, 0.1889, 0.6859], ["Sc", 0.4718, 0.7962, 0.686], ["Sc", 0.378, 0.2644, 0.8792], ["O", 0.9761, 0.9822, 0.6546], ["O", 0.4678, 0.0848, 0.7329], ["O", 0.6873, 0.3613, 0.6548], ["Y", 0.4818, 0.2857, 0.7522], ["O", 0.9846, 0.981, 0.9021], ["Y", 0.9185, 0.7981, 0.8704], ["Y", 0.2895, 0.6003, 0.7476], ["O", 0.7418, 0.7058, 0.9083], ["Sc", 0.4762, 0.8248, 0.9303], ["Sc", 0.7315, 0.0174, 0.8661], ["O", 0.1729, 0.3255, 0.6576], ["O", 0.1152, 0.8758, 0.7184], ["O", 0.447, 0.6252, 0.8377], ["Y", 0.8604, 0.469, 0.8706], ["Sc", 0.8597, 0.9223, 0.8058], ["O", 0.7762, 0.7508, 0.7107], ["O", 0.4487, 0.6635, 0.9002], ["O", 0.8003, 0.1635, 0.9629], ["O", 0.5571, 0.3857, 0.7076], ["O", 0.6456, 0.8236, 0.6557], ["Y", 0.6811, 0.1001, 0.7524], ["O", 0.0305, 0.5037, 0.836], ["O", 0.3735, 0.2839, 0.7952], ["O", 0.6569, 0.3511, 0.9652], ["Y", 0.1033, 0.685, 0.6843], ["O", 0.0038, 0.4915, 0.6551], ["O", 0.2962, 0.0955, 0.8503], ["Y", 0.5976, 0.17, 0.9334], ["Y", 0.3724, 0.4164, 0.6886], ["O", 0.8217, 0.7831, 0.771], ["Sc", 0.6454, 0.7613, 0.7473], ["O", 0.4865, 0.9815, 0.9632], ["O", 0.342, 0.7877, 0.7773], ["O", 0.5113, 0.4475, 0.9005], ["Y", 0.3378, 0.4679, 0.9311], ["Y", 0.4011, 0.9704, 0.869], ["Y", 0.9704, 0.3023, 0.6828], ["O", 0.3417, 0.1799, 0.9645], ["Sc", 0.2041, 0.0837, 0.8097], ["O", 0.7443, 0.5712, 0.8562], ["Y", 0.0105, 0.3059, 0.8133], ["O", 0.2991, 0.7657, 0.7136], ["O", 0.4826, 0.6166, 0.7752], ["O", 0.0062, 0.0023, 0.9638], ["O", 0.3516, 0.1824, 0.658], ["Y", 0.1927, 0.0419, 0.9326], ["Y", 0.1198, 0.7373, 0.8069], ["O", 0.5808, 0.0009, 0.8384], ["O", 0.0041, 0.6712, 0.8938], ["O", 0.0946, 0.4303, 0.7227], ["O", 0.734, 0.8348, 0.8519], ["Sc", 0.4889, 0.8136, 0.8109], ["O", 0.0165, 0.6284, 0.7651], ["O", 0.0408, 0.1004, 0.7891], ["O", 0.6723, 0.9188, 0.783], ["O", 0.3306, 0.6638, 0.9608], ["O", 0.4965, 0.9889, 0.6579], ["O", 0.15, 0.3332, 0.9626], ["O", 0.8643, 0.6734, 0.6535], ["Sc", 0.68, 0.5113, 0.9333], ["O", 0.1582, 0.8388, 0.9609], ["O", 0.1955, 0.4219, 0.7828], ["O", 0.2037, 0.3489, 0.8474], ["Sc", 0.9291, 0.7386, 0.74], ["O", 0.7576, 0.3796, 0.9126], ["Y", 0.251, 0.5879, 0.8655], ["Sc", 0.3694, 0.4615, 0.8062], ["Sc", 0.8064, 0.9382, 0.6859], ["O", 0.6468, 0.922, 0.7173], ["O", 1.0, 0.5138, 0.9623], ["Sc", 0.1278, 0.6744, 0.9295], ["O", 0.5966, 0.9987, 0.9019], ["O", 0.8259, 0.6807, 0.9626], ["O", 0.9002, 0.2533, 0.7692], ["O", 0.7762, 0.2492, 0.7119], ["O", 0.8892, 0.5682, 0.7115], ["O", 0.3186, 0.6653, 0.6564], ["O", 0.0159, 0.8696, 0.8256], ["Sc", 0.8865, 0.4223, 0.7449], ["Sc", 0.7221, 0.5554, 0.6843], ["O", 0.1705, 0.8669, 0.6551], ["Y", 0.9664, 0.3247, 0.9347], ["Y", 0.1535, 0.0506, 0.6865], ["O", 0.4533, 0.6233, 0.7133], ["O", 0.3035, 0.814, 0.9068]]}, "structure_after_r2scan": {"lattice_angstrom": [[9.228, 5.328, 0.0], [-9.228, 5.328, 0.0], [0.0, 0.0, 44.32]], "sites_fractional": [["Si", 0.0004, 0.4965, 0.6182], ["Si", 0.1689, 0.8407, 0.6182], ["Si", 0.996, 0.9957, 0.6175], ["Si", 0.1709, 0.3307, 0.6196], ["Si", 0.3306, 0.6648, 0.6192], ["Si", 0.3399, 0.1701, 0.6198], ["Si", 0.5106, 0.5044, 0.6183], ["Si", 0.6638, 0.8294, 0.6183], ["Si", 0.4993, 0.9955, 0.6201], ["Si", 0.673, 0.3388, 0.6179], ["Si", 0.8421, 0.6693, 0.6171], ["Si", 0.8279, 0.1577, 0.6185], ["C", 0.1661, 0.668, 0.6051], ["C", 0.338, 0.003, 0.6049], ["C", 0.1686, 0.1644, 0.6054], ["C", 0.3366, 0.4998, 0.6057], ["C", 0.4981, 0.8305, 0.6047], ["C", 0.5035, 0.3349, 0.6044], ["C", 0.6727, 0.6691, 0.6038], ["C", 0.8304, 0.9957, 0.6037], ["C", 0.6654, 0.1656, 0.6052], ["C", 0.8378, 0.5006, 0.6032], ["C", 0.0034, 0.8359, 0.6028], ["C", 0.0008, 0.3284, 0.6055], ["Si", 0.1664, 0.6671, 0.562], ["Si", 0.3345, 0.0009, 0.562], ["Si", 0.1672, 0.1661, 0.5621], ["Si", 0.3339, 0.4999, 0.5622], ["Si", 0.4994, 0.8329, 0.5619], ["Si", 0.5003, 0.3332, 0.5617], ["Si", 0.6678, 0.6673, 0.5615], ["Si", 0.8325, 0.9989, 0.5614], ["Si", 0.6659, 0.1662, 0.5621], ["Si", 0.8342, 0.5, 0.5612], ["Si", 0.0006, 0.8338, 0.561], ["Si", 1.0, 0.332, 0.5621], ["C", 0.1667, 0.5, 0.5474], ["C", 0.3333, 0.8333, 0.5474], ["C", 0.1667, 1.0, 0.5474], ["C", 0.3333, 0.3333, 0.5474], ["C", 0.5, 0.6667, 0.5474], ["C", 0.5, 0.1667, 0.5474], ["C", 0.6667, 0.5, 0.5474], ["C", 0.8333, 0.8333, 0.5474], ["C", 0.6667, 1.0, 0.5474], ["C", 0.8333, 0.3333, 0.5474], ["C", 0.0, 0.6667, 0.5474], ["C", 0.0, 0.1667, 0.5474], ["Si", 0.1667, 0.5, 0.5047], ["Si", 0.3333, 0.8333, 0.5047], ["Si", 0.1667, 1.0, 0.5047], ["Si", 0.3333, 0.3333, 0.5047], ["Si", 0.5, 0.6667, 0.5047], ["Si", 0.5, 0.1667, 0.5047], ["Si", 0.6667, 0.5, 0.5047], ["Si", 0.8333, 0.8333, 0.5047], ["Si", 0.6667, 1.0, 0.5047], ["Si", 0.8333, 0.3333, 0.5047], ["Si", 0.0, 0.6667, 0.5047], ["Si", 0.0, 0.1667, 0.5047], ["C", 0.1667, 0.6667, 0.4905], ["C", 0.3333, 0.0, 0.4905], ["C", 0.1667, 0.1667, 0.4905], ["C", 0.3333, 0.5, 0.4905], ["C", 0.5, 0.8333, 0.4905], ["C", 0.5, 0.3333, 0.4905], ["C", 0.6667, 0.6667, 0.4905], ["C", 0.8333, 0.0, 0.4905], ["C", 0.6667, 0.1667, 0.4905], ["C", 0.8333, 0.5, 0.4905], ["C", 0.0, 0.8333, 0.4905], ["C", 0.0, 0.3333, 0.4905], ["Si", 0.1667, 0.6667, 0.4479], ["Si", 0.3333, 0.0, 0.4479], ["Si", 0.1667, 0.1667, 0.4479], ["Si", 0.3333, 0.5, 0.4479], ["Si", 0.5, 0.8333, 0.4479], ["Si", 0.5, 0.3333, 0.4479], ["Si", 0.6667, 0.6667, 0.4479], ["Si", 0.8333, 0.0, 0.4479], ["Si", 0.6667, 0.1667, 0.4479], ["Si", 0.8333, 0.5, 0.4479], ["Si", 0.0, 0.8333, 0.4479], ["Si", 0.0, 0.3333, 0.4479], ["C", 1.0, 0.5, 0.4338], ["C", 0.1667, 0.8333, 0.4338], ["C", 0.0, 0.0, 0.4338], ["C", 0.1667, 0.3333, 0.4338], ["C", 0.3333, 0.6667, 0.4338], ["C", 0.3333, 0.1667, 0.4338], ["C", 0.5, 0.5, 0.4338], ["C", 0.6667, 0.8333, 0.4338], ["C", 0.5, 1.0, 0.4338], ["C", 0.6667, 0.3333, 0.4338], ["C", 0.8333, 0.6667, 0.4338], ["C", 0.8333, 0.1667, 0.4338], ["Si", 1.0, 0.5, 0.3911], ["Si", 0.1667, 0.8333, 0.3911], ["Si", 0.0, 0.0, 0.3911], ["Si", 0.1667, 0.3333, 0.3911], ["Si", 0.3333, 0.6667, 0.3911], ["Si", 0.3333, 0.1667, 0.3911], ["Si", 0.5, 0.5, 0.3911], ["Si", 0.6667, 0.8333, 0.3911], ["Si", 0.5, 1.0, 0.3911], ["Si", 0.6667, 0.3333, 0.3911], ["Si", 0.8333, 0.6667, 0.3911], ["Si", 0.8333, 0.1667, 0.3911], ["C", 0.1667, 0.6667, 0.3769], ["C", 0.3333, 0.0, 0.3769], ["C", 0.1667, 0.1667, 0.3769], ["C", 0.3333, 0.5, 0.3769], ["C", 0.5, 0.8333, 0.3769], ["C", 0.5, 0.3333, 0.3769], ["C", 0.6667, 0.6667, 0.3769], ["C", 0.8333, 0.0, 0.3769], ["C", 0.6667, 0.1667, 0.3769], ["C", 0.8333, 0.5, 0.3769], ["C", 0.0, 0.8333, 0.3769], ["C", 0.0, 0.3333, 0.3769], ["H", 0.1667, 0.6667, 0.3527], ["H", 0.3333, 0.0, 0.3527], ["H", 0.1667, 0.1667, 0.3527], ["H", 0.3333, 0.5, 0.3527], ["H", 0.5, 0.8333, 0.3527], ["H", 0.5, 0.3333, 0.3527], ["H", 0.6667, 0.6667, 0.3527], ["H", 0.8333, 0.0, 0.3527], ["H", 0.6667, 0.1667, 0.3527], ["H", 0.8333, 0.5, 0.3527], ["H", 0.0, 0.8333, 0.3527], ["H", 0.0, 0.3333, 0.3527], ["Si", 0.9983, 0.5023, 0.9994], ["Si", 0.1649, 0.8343, 0.9985], ["Si", 0.0013, 0.0019, 0.0008], ["Si", 0.1615, 0.3311, 0.9996], ["Si", 0.3309, 0.6646, 0.9984], ["Si", 0.3345, 0.1708, 0.0009], ["Si", 0.5026, 0.5008, 0.9998], ["Si", 0.6634, 0.8331, 0.9993], ["Si", 0.4939, 0.9946, 0.9998], ["Si", 0.6627, 0.3352, 0.0015], ["Si", 0.8324, 0.6688, 0.0003], ["Si", 0.8242, 0.1643, 0.9996], ["C", 0.1664, 0.668, 0.013], ["C", 0.3305, 0.9996, 0.0137], ["C", 0.1656, 0.1681, 0.0145], ["C", 0.3319, 0.4989, 0.0127], ["C", 0.497, 0.8303, 0.0137], ["C", 0.4988, 0.3356, 0.0155], ["C", 0.6661, 0.6688, 0.0141], ["C", 0.8313, 0.0001, 0.0133], ["C", 0.6602, 0.1649, 0.0141], ["C", 0.8327, 0.502, 0.014], ["C", 0.9997, 0.8339, 0.014], ["C", 0.995, 0.3326, 0.0133], ["Si", 0.1669, 0.6671, 0.0562], ["Si", 0.3327, 0.9995, 0.0565], ["Si", 0.1664, 0.167, 0.0569], ["Si", 0.3332, 0.4998, 0.0562], ["Si", 0.4993, 0.8323, 0.0565], ["Si", 0.4996, 0.3338, 0.0573], ["Si", 0.6665, 0.6671, 0.0567], ["Si", 0.8328, 0.9999, 0.0564], ["Si", 0.6652, 0.1661, 0.0567], ["Si", 0.8335, 0.5005, 0.0567], ["Si", 0.0002, 0.8332, 0.0567], ["Si", 0.9989, 0.333, 0.0563], ["C", 0.1667, 0.5, 0.0709], ["C", 0.3333, 0.8333, 0.0709], ["C", 0.1667, 1.0, 0.0709], ["C", 0.3333, 0.3333, 0.0709], ["C", 0.5, 0.6667, 0.0709], ["C", 0.5, 0.1667, 0.0709], ["C", 0.6667, 0.5, 0.0709], ["C", 0.8333, 0.8333, 0.0709], ["C", 0.6667, 1.0, 0.0709], ["C", 0.8333, 0.3333, 0.0709], ["C", 0.0, 0.6667, 0.0709], ["C", 0.0, 0.1667, 0.0709], ["Si", 0.1667, 0.5, 0.1136], ["Si", 0.3333, 0.8333, 0.1136], ["Si", 0.1667, 1.0, 0.1136], ["Si", 0.3333, 0.3333, 0.1136], ["Si", 0.5, 0.6667, 0.1136], ["Si", 0.5, 0.1667, 0.1136], ["Si", 0.6667, 0.5, 0.1136], ["Si", 0.8333, 0.8333, 0.1136], ["Si", 0.6667, 1.0, 0.1136], ["Si", 0.8333, 0.3333, 0.1136], ["Si", 0.0, 0.6667, 0.1136], ["Si", 0.0, 0.1667, 0.1136], ["C", 0.1667, 0.6667, 0.1279], ["C", 0.3333, 0.0, 0.1279], ["C", 0.1667, 0.1667, 0.1279], ["C", 0.3333, 0.5, 0.1279], ["C", 0.5, 0.8333, 0.1279], ["C", 0.5, 0.3333, 0.1279], ["C", 0.6667, 0.6667, 0.1279], ["C", 0.8333, 0.0, 0.1279], ["C", 0.6667, 0.1667, 0.1279], ["C", 0.8333, 0.5, 0.1279], ["C", 0.0, 0.8333, 0.1279], ["C", 0.0, 0.3333, 0.1279], ["Si", 0.1667, 0.6667, 0.1704], ["Si", 0.3333, 0.0, 0.1704], ["Si", 0.1667, 0.1667, 0.1704], ["Si", 0.3333, 0.5, 0.1704], ["Si", 0.5, 0.8333, 0.1704], ["Si", 0.5, 0.3333, 0.1704], ["Si", 0.6667, 0.6667, 0.1704], ["Si", 0.8333, 0.0, 0.1704], ["Si", 0.6667, 0.1667, 0.1704], ["Si", 0.8333, 0.5, 0.1704], ["Si", 0.0, 0.8333, 0.1704], ["Si", 0.0, 0.3333, 0.1704], ["C", 1.0, 0.5, 0.1845], ["C", 0.1667, 0.8333, 0.1845], ["C", 0.0, 0.0, 0.1845], ["C", 0.1667, 0.3333, 0.1845], ["C", 0.3333, 0.6667, 0.1845], ["C", 0.3333, 0.1667, 0.1845], ["C", 0.5, 0.5, 0.1845], ["C", 0.6667, 0.8333, 0.1845], ["C", 0.5, 1.0, 0.1845], ["C", 0.6667, 0.3333, 0.1845], ["C", 0.8333, 0.6667, 0.1845], ["C", 0.8333, 0.1667, 0.1845], ["Si", 1.0, 0.5, 0.2272], ["Si", 0.1667, 0.8333, 0.2272], ["Si", 0.0, 0.0, 0.2272], ["Si", 0.1667, 0.3333, 0.2272], ["Si", 0.3333, 0.6667, 0.2272], ["Si", 0.3333, 0.1667, 0.2272], ["Si", 0.5, 0.5, 0.2272], ["Si", 0.6667, 0.8333, 0.2272], ["Si", 0.5, 1.0, 0.2272], ["Si", 0.6667, 0.3333, 0.2272], ["Si", 0.8333, 0.6667, 0.2272], ["Si", 0.8333, 0.1667, 0.2272], ["C", 0.1667, 0.6667, 0.2415], ["C", 0.3333, 0.0, 0.2415], ["C", 0.1667, 0.1667, 0.2415], ["C", 0.3333, 0.5, 0.2415], ["C", 0.5, 0.8333, 0.2415], ["C", 0.5, 0.3333, 0.2415], ["C", 0.6667, 0.6667, 0.2415], ["C", 0.8333, 0.0, 0.2415], ["C", 0.6667, 0.1667, 0.2415], ["C", 0.8333, 0.5, 0.2415], ["C", 0.0, 0.8333, 0.2415], ["C", 0.0, 0.3333, 0.2415], ["H", 0.1667, 0.6667, 0.2656], ["H", 0.3333, 0.0, 0.2656], ["H", 0.1667, 0.1667, 0.2656], ["H", 0.3333, 0.5, 0.2656], ["H", 0.5, 0.8333, 0.2656], ["H", 0.5, 0.3333, 0.2656], ["H", 0.6667, 0.6667, 0.2656], ["H", 0.8333, 0.0, 0.2656], ["H", 0.6667, 0.1667, 0.2656], ["H", 0.8333, 0.5, 0.2656], ["H", 0.0, 0.8333, 0.2656], ["H", 0.0, 0.3333, 0.2656], ["O", 0.1531, 0.4926, 0.9098], ["Sc", 0.8355, 0.8492, 0.9393], ["O", 0.2292, 0.239, 0.9059], ["Sc", 0.6019, 0.6242, 0.8728], ["O", 0.9812, 0.0979, 0.7074], ["O", 0.518, 0.5047, 0.9627], ["O", 0.2755, 0.2268, 0.7226], ["Sc", 0.2976, 0.8977, 0.7444], ["O", 0.6991, 0.315, 0.7644], ["O", 0.9233, 0.0905, 0.8394], ["Y", 0.0918, 0.2205, 0.7478], ["O", 0.3102, 0.7778, 0.8381], ["O", 0.2365, 0.9548, 0.7819], ["O", 0.6624, 0.8343, 0.9613], ["O", 0.4146, 0.1192, 0.9053], ["O", 0.812, 0.134, 0.6553], ["O", 0.9073, 0.2109, 0.889], ["Sc", 0.0604, 0.1715, 0.8761], ["O", 0.5382, 0.5162, 0.6549], ["Y", 0.5892, 0.1833, 0.6857], ["Sc", 0.4763, 0.7877, 0.686], ["Sc", 0.3846, 0.2543, 0.8793], ["O", 0.9796, 0.9839, 0.6545], ["O", 0.4773, 0.078, 0.7322], ["O", 0.6878, 0.3585, 0.6547], ["Y", 0.489, 0.2766, 0.7515], ["O", 0.9902, 0.9737, 0.9015], ["Y", 0.9271, 0.7883, 0.8706], ["Y", 0.2943, 0.5942, 0.7479], ["O", 0.7501, 0.6987, 0.9082], ["Sc", 0.4861, 0.8177, 0.9309], ["Sc", 0.7415, 0.0054, 0.8664], ["O", 0.1775, 0.3258, 0.6573], ["O", 0.1208, 0.8688, 0.7183], ["O", 0.4513, 0.6143, 0.839], ["Y", 0.8768, 0.4635, 0.8712], ["Sc", 0.8689, 0.9125, 0.8062], ["O", 0.7822, 0.7449, 0.711], ["O", 0.4607, 0.6546, 0.9015], ["O", 0.8033, 0.1607, 0.9627], ["O", 0.5632, 0.3789, 0.7074], ["O", 0.6499, 0.8227, 0.6557], ["Y", 0.6899, 0.0946, 0.7528], ["O", 0.0482, 0.4971, 0.8371], ["O", 0.3811, 0.2785, 0.7936], ["O", 0.6568, 0.344, 0.9649], ["Y", 0.1116, 0.6808, 0.6838], ["O", 0.0038, 0.4873, 0.6553], ["O", 0.3164, 0.0911, 0.8492], ["Y", 0.6065, 0.1641, 0.9335], ["Y", 0.3767, 0.4061, 0.6882], ["O", 0.8254, 0.7698, 0.7714], ["Sc", 0.6521, 0.7557, 0.7478], ["O", 0.4881, 0.9776, 0.9628], ["O", 0.3498, 0.7847, 0.7772], ["O", 0.5205, 0.4359, 0.9006], ["Y", 0.3413, 0.4564, 0.9316], ["Y", 0.4158, 0.9656, 0.8688], ["Y", 0.9788, 0.2982, 0.6824], ["O", 0.3402, 0.1801, 0.9644], ["Sc", 0.2149, 0.0825, 0.8098], ["O", 0.7565, 0.5619, 0.8568], ["Y", 0.0205, 0.2968, 0.8136], ["O", 0.3053, 0.759, 0.7137], ["O", 0.4874, 0.6196, 0.7772], ["O", 0.0076, 0.9985, 0.9635], ["O", 0.3498, 0.1811, 0.6576], ["Y", 0.1966, 0.0364, 0.9332], ["Y", 0.1345, 0.738, 0.8064], ["O", 0.5923, 0.9879, 0.8384], ["O", 0.0189, 0.6672, 0.8941], ["O", 0.1009, 0.4224, 0.723], ["O", 0.743, 0.8226, 0.8515], ["Sc", 0.4965, 0.7992, 0.8101], ["O", 0.0297, 0.6248, 0.7647], ["O", 0.047, 0.0923, 0.789], ["O", 0.6831, 0.9127, 0.7828], ["O", 0.3309, 0.6613, 0.9606], ["O", 0.4973, 0.9856, 0.6577], ["O", 0.1518, 0.3291, 0.9625], ["O", 0.8635, 0.6734, 0.6534], ["Sc", 0.6867, 0.5047, 0.9339], ["O", 0.1632, 0.836, 0.9608], ["O", 0.2034, 0.4149, 0.7828], ["O", 0.215, 0.325, 0.8453], ["Sc", 0.9353, 0.7298, 0.7397], ["O", 0.7728, 0.3732, 0.9132], ["Y", 0.2638, 0.5945, 0.8674], ["Sc", 0.3738, 0.451, 0.8071], ["Sc", 0.8108, 0.929, 0.6863], ["O", 0.6518, 0.9149, 0.7174], ["O", 0.0031, 0.5098, 0.9621], ["Sc", 0.1415, 0.6704, 0.9307], ["O", 0.6081, 0.9913, 0.9023], ["O", 0.8287, 0.6763, 0.9628], ["O", 0.9087, 0.248, 0.7698], ["O", 0.7872, 0.2441, 0.7126], ["O", 0.895, 0.5609, 0.7113], ["O", 0.3192, 0.6646, 0.6564], ["O", 0.0278, 0.8659, 0.8258], ["Sc", 0.8957, 0.4158, 0.745], ["Sc", 0.7268, 0.5487, 0.6838], ["O", 0.17, 0.8618, 0.6551], ["Y", 0.9691, 0.3205, 0.9345], ["Y", 0.1573, 0.0429, 0.6859], ["O", 0.4579, 0.6148, 0.7138], ["O", 0.3143, 0.7991, 0.9049]]}, "definitions": "The barrier for holes is the channel's valence edge less the insulator's, and that for electrons is the insulator's conduction edge less the channel's. By our own rule, the glass's valence edge passes over one filled level for every 20 anions, which in oxides usually puts it 0.2 to 0.7 eV under the highest, and with nitrogen can put it further. Its conduction edge passes over up to as many empty levels that are spread over fewer than ten atoms.", "run_times": ["r²SCAN and HSE06 on the channel's crystal (8 atoms): 8 s on 16 vCPUs (Intel Xeon).", "melt, quench and vibrations of the glass with PET-MAD, 6 runs (100 atoms): 1,968 to 2,043 s each on 4 vCPUs (AMD EPYC).", "r²SCAN relaxation of the glass in the DFT code, 6 runs (100 atoms): 74 to 296 s each on 16 vCPUs (AMD EPYC).", "levels of the glass in the DFT code, once with HSE06 and twice with dielectric-dependent PBE0, 6 runs (100 atoms): 212 to 437 s each on 16 vCPUs (AMD EPYC, Intel Xeon).", "melt and quench of the insulator on the channel with PET-MAD, 10 runs (275 atoms): 1,069 to 1,766 s each on 16 vCPUs (AMD EPYC).", "r²SCAN relaxation of the stack in the DFT code, 10 runs (371 atoms): 182 to 312 s each on 16 vCPUs (AMD EPYC, Intel Xeon)."]}